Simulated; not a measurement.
{"formula": "AuGe13Si17P", "space_group": "P1", "property": "electric field gradients and quadrupole couplings", "method": {"name": "r²SCAN", "program": "dft", "known_error": "These runs use's own PAW data, which differ from the ground state's."}, "notes": ["The gradients are for atoms at rest. Vzz is the tensor's principal value of largest size. A coupling is the size of eQVzz/h, for the isotope's tabulated quadrupole moment Q (Stone, IAEA, INDC(NDS)-0833, 2021). A site's number counts its element's sites in the structure's order.", "Spin–orbit coupling is left out, which can move the gradients at and beside Au. In our tests it moved some heavy elements' by next to nothing, and Bi's in Bi₂Se₃ by over half."], "caution": "Some of these results are doubtful; see the notes after them.", "values": {"sites": {"Au": {"Vzz_1e21_V_per_m2": 54.2, "asymmetry": 0.1, "Vzz_axis": "at 62° to its shortest bond (to Si)", "isotope": "197Au", "quadrupole_coupling_size_MHz": 717, "highest_NQR_line_MHz": 359}, "Ge1": {"Vzz_1e21_V_per_m2": 1.39, "asymmetry": 0.45, "isotope": "73Ge", "quadrupole_coupling_size_MHz": 6.6, "highest_NQR_line_MHz": 1.08}, "Ge2": {"Vzz_1e21_V_per_m2": 4.02, "asymmetry": 0.18, "isotope": "73Ge", "quadrupole_coupling_size_MHz": 19.1, "highest_NQR_line_MHz": 3.17}, "Ge3": {"Vzz_1e21_V_per_m2": 2.44, "asymmetry": 1.0, "isotope": "73Ge", "quadrupole_coupling_size_MHz": 11.6, "highest_NQR_line_MHz": 1.77}, "Ge4": {"Vzz_1e21_V_per_m2": 7.52, "asymmetry": 0.59, "isotope": "73Ge", "quadrupole_coupling_size_MHz": 35.6, "highest_NQR_line_MHz": 5.77}, "Ge5": {"Vzz_1e21_V_per_m2": 1.09, "asymmetry": 0.36, "isotope": "73Ge", "quadrupole_coupling_size_MHz": 5.18, "highest_NQR_line_MHz": 0.855}, "Ge6": {"Vzz_1e21_V_per_m2": 8.11, "asymmetry": 0.45, "isotope": "73Ge", "quadrupole_coupling_size_MHz": 38.4, "highest_NQR_line_MHz": 6.3}, "Ge7": {"Vzz_1e21_V_per_m2": 2.2, "asymmetry": 0.2, "isotope": "73Ge", "quadrupole_coupling_size_MHz": 10.4, "highest_NQR_line_MHz": 1.73}, "Ge8": {"Vzz_1e21_V_per_m2": -2.27, "asymmetry": 0.6, "isotope": "73Ge", "quadrupole_coupling_size_MHz": 10.8, "highest_NQR_line_MHz": 1.74}, "Ge9": {"Vzz_1e21_V_per_m2": 2.77, "asymmetry": 0.79, "isotope": "73Ge", "quadrupole_coupling_size_MHz": 13.1, "highest_NQR_line_MHz": 2.07}, "Ge10": {"Vzz_1e21_V_per_m2": -6.33, "asymmetry": 0.64, "isotope": "73Ge", "quadrupole_coupling_size_MHz": 30.0, "highest_NQR_line_MHz": 4.83}, "Ge11": {"Vzz_1e21_V_per_m2": 3.06, "asymmetry": 1.0, "isotope": "73Ge", "quadrupole_coupling_size_MHz": 14.5, "highest_NQR_line_MHz": 2.21}, "Ge12": {"Vzz_1e21_V_per_m2": -1.86, "asymmetry": 0.63, "isotope": "73Ge", "quadrupole_coupling_size_MHz": 8.81, "highest_NQR_line_MHz": 1.42}, "Ge13": {"Vzz_1e21_V_per_m2": 2.96, "asymmetry": 0.33, "isotope": "73Ge", "quadrupole_coupling_size_MHz": 14.0, "highest_NQR_line_MHz": 2.31}, "Si1": {"Vzz_1e21_V_per_m2": 0.87, "asymmetry": 0.95}, "Si2": {"Vzz_1e21_V_per_m2": 1.26, "asymmetry": 0.83}, "Si3": {"Vzz_1e21_V_per_m2": -1.02, "asymmetry": 0.51}, "Si4": {"Vzz_1e21_V_per_m2": -0.87, "asymmetry": 0.05}, "Si5": {"Vzz_1e21_V_per_m2": -0.82, "asymmetry": 0.44}, "Si6": {"Vzz_1e21_V_per_m2": 1.17, "asymmetry": 0.87}, "Si7": {"Vzz_1e21_V_per_m2": -1.07, "asymmetry": 0.89}, "Si8": {"Vzz_1e21_V_per_m2": 2.4, "asymmetry": 0.65}, "Si9": {"Vzz_1e21_V_per_m2": 2.95, "asymmetry": 0.36}, "Si10": {"Vzz_1e21_V_per_m2": 2.9, "asymmetry": 0.59}, "Si11": {"Vzz_1e21_V_per_m2": -0.49, "asymmetry": 0.59}, "Si12": {"Vzz_1e21_V_per_m2": 0.84, "asymmetry": 0.99}, "Si13": {"Vzz_1e21_V_per_m2": -0.71, "asymmetry": 0.93}, "Si14": {"Vzz_1e21_V_per_m2": -0.98, "asymmetry": 0.99}, "Si15": {"Vzz_1e21_V_per_m2": -1.15, "asymmetry": 0.83}, "Si16": {"Vzz_1e21_V_per_m2": -0.75, "asymmetry": 0.45}, "Si17": {"Vzz_1e21_V_per_m2": -0.88, "asymmetry": 0.22}, "P": {"Vzz_1e21_V_per_m2": -5.53, "asymmetry": 0.24}}}, "structure": {"cell": {"a": 6.831, "b": 10.296, "c": 10.346, "alpha": 80.56, "beta": 83.83, "gamma": 70.84}, "sites": [["Au", "1a", 0.0034, 0.0049, -0.005], ["Ge", "1a", 0.3565, 0.8038, 0.344], ["Ge", "1a", 0.3635, 0.6721, 0.7182], ["Ge", "1a", 0.3692, 0.2925, 0.8546], ["Ge", "1a", 0.4917, 0.6893, 0.9284], ["Ge", "1a", 0.4893, 0.1863, 0.4257], ["Ge", "1a", 0.5046, 0.0543, 0.7997], ["Ge", "1a", 0.4922, 0.5622, 0.3017], ["Ge", "1a", 0.862, 0.3551, 0.6631], ["Ge", "1a", 0.8719, 0.6062, 0.9118], ["Ge", "1a", 0.8796, 0.9657, 0.793], ["Ge", "1a", 0.9882, 0.3609, 0.8744], ["Ge", "1a", 0.9936, 0.1164, 0.6134], ["Ge", "1a", 0.9911, 0.5029, 0.487], ["Si", "1a", 0.3542, 0.5514, 0.1014], ["Si", "1a", 0.3545, 0.1755, 0.2206], ["Si", "1a", 0.3652, 0.0419, 0.599], ["Si", "1a", 0.3649, 0.4213, 0.4762], ["Si", "1a", 0.4893, 0.434, 0.6765], ["Si", "1a", 0.4862, 0.3182, 0.0578], ["Si", "1a", 0.4931, 0.8148, 0.5462], ["Si", "1a", 0.4897, 0.9431, 0.1695], ["Si", "1a", 0.8508, 0.2307, 0.0569], ["Si", "1a", 0.8521, 0.87, 0.1596], ["Si", "1a", 0.8608, 0.7379, 0.5298], ["Si", "1a", 0.8637, 0.1113, 0.4085], ["Si", "1a", 0.8665, 0.4896, 0.2841], ["Si", "1a", 0.9814, 0.8818, 0.3591], ["Si", "1a", 0.9908, 0.7431, 0.729], ["Si", "1a", 0.9869, 0.6354, 0.1143], ["Si", "1a", 0.9865, 0.2574, 0.2429], ["P", "1a", 0.3767, 0.9224, 0.975]], "relaxed_in": "r²SCAN", "starting_structure": "a calculated one from the Open Quantum Materials Database"}, "ground_state": {"method": "r²SCAN", "program": "dft", "energy_above_hull_meV_per_atom": 57, "magnetic_order": "none"}, "notes_on_the_results": {"notes": ["By Löwdin's projections in the DFT code, Au's d orbitals hold 9.54 electrons, and dxy + dx²−y² − (dxz + dyz)/2 − dz² is +0.02, with z along the axis of Vzz. These counts move charge from anions to cations, so they compare only between sites with like neighbours, and to about 0.03 electron. A positive imbalance makes Vzz more positive, but uneven p orbitals, which aren't counted, often outweigh it.", "The gradient at Au is less sure than the known error says. Those of linear gold(I) were 11 to 38% too small, and those of square-planar gold(III) up to 1.9 mm/s off, most of all where the measured one is near zero.", "At Ge1, Ge2, Ge3, Ge4, Ge5, Ge6, Ge7, Ge8, Ge9, Ge10, Ge11, Ge12, Ge13, Si1, Si2, Si3, Si4, Si5, Si6, Si7, Si8, Si9, Si10, Si11, Si12, Si13, Si14, Si15, Si16, Si17 and P, a coarser mesh of k-points may change the gradient by up to a quarter, or by 0.04 × 10²¹ V/m² where it is small.", "Where the asymmetry is near 1, Vzz's sign and axis say little."]}, "run_times": {"this_property": ["r²SCAN single point with electric field gradients (32 atoms, 160 k-points): 80 s on 16 vCPUs (Intel Xeon).", "r²SCAN single point with electric field gradients on a coarser k-mesh as a check (32 atoms, 84 k-points): 6.9 min on 4 vCPUs (Intel Xeon).", "r²SCAN single point (32 atoms, 160 k-points): 3.3 min on 16 vCPUs (Intel Xeon).", "Together these used 1.7 vCPU-hours."]}}